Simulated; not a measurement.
{"formula": "C10H8CaO11Zn", "space_group": "P2/c", "property": "spin–orbit splittings at the band edges", "method": {"name": "r²SCAN with spin–orbit coupling", "program": "dft", "known_error": "In our tests on 11 semiconductors with no atom heavier than tellurium, r²SCAN's split-off energies were typically 5% under the measured ones (in Carrier and Wei, arXiv:cond-mat/0403409), while its gaps are usually too narrow, and its spin splittings have had only one test against measurement (Sakano et al., arXiv:1205.3005)."}, "notes": ["The bands, and so the gap, were made self-consistent with spin–orbit coupling, with no atom moved.", "The crystal has an inversion, which with time reversal keeps every level twofold, so no band's spins are split.", "Coordinates of k are in the reciprocal axes of the conventional cell.", "The remaining notes are on the crystal's structure and ground state.", "The gap in r²SCAN+rVV10 is typically 20 to 30% too narrow, by our tests."], "values": {"r²SCAN_gap_without_the_coupling_eV": 3.06, "r²SCAN_gap_with_the_coupling_eV": 3.06, "valence_top_at": "Γ", "conduction_bottom_at": "zone-boundary point k = (0.5, 0, 0)", "valence_spin_splitting_meV": 0, "valence_spin_splitting_coefficient_α_eV_Å": 0, "conduction_spin_splitting_meV": 0, "conduction_spin_splitting_coefficient_α_eV_Å": 0}, "structure": {"cell": {"a": 6.054, "b": 9.637, "c": 11.34, "beta": 115.59}, "sites": [["Ca", "2e", 0, 0.0126, 0.25], ["Zn", "2f", 0.5, 0.2595, 0.25], ["H", "4g", 0.258, 0.3953, 0.9046], ["H", "4g", 0.3609, 0.3794, 0.7132], ["H", "4g", 0.4638, 0.1545, 0.8363], ["H", "4g", 0.4502, 0.0091, 0.6025], ["C", "4g", 0.0354, 0.3556, 0.0059], ["C", "4g", 0.0838, 0.2021, 0.0073], ["C", "4g", 0.1107, 0.4166, 0.4405], ["C", "4g", 0.1433, 0.4401, 0.9463], ["C", "4g", 0.2337, 0.3304, 0.3777], ["O", "2f", 0.5, 0.6822, 0.25], ["O", "4g", 0.0282, 0.1377, 0.5955], ["O", "4g", 0.2173, 0.2013, 0.3787], ["O", "4g", 0.2497, 0.1487, 0.1122], ["O", "4g", 0.3517, 0.3947, 0.3247], ["O", "4g", 0.4081, 0.07, 0.8615]], "relaxed_in": "r²SCAN+rVV10", "starting_structure": "a measured one from the Crystallography Open Database"}, "ground_state": {"method": "r²SCAN+rVV10", "program": "dft", "energy_above_hull_meV_per_atom": 121, "magnetic_order": "none"}, "notes_on_the_results": {"notes": ["Without the coupling, neither edge is a threefold level that lies clear of the other bands, so no split-off energy is given."]}, "run_times": {"this_property": ["r²SCAN single point, 2 runs (62 atoms): 11 s (16 k-points) and 21 s (72 k-points) on 16 vCPUs (AMD EPYC).", "r²SCAN single point with band energies, 2 runs (62 atoms, 16 k-points): 19 s (bands at 20 k-points) and 35 s (bands at 69 k-points) on 16 vCPUs (AMD EPYC).", "r²SCAN+SOC single point with band energies (62 atoms, 16 k-points, with a search for the band edges over many further k-points): 35 s on 16 vCPUs (AMD EPYC).", "Together these used 32 vCPU-minutes."]}}